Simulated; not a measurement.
{"series": "The ions of HfCp2Meₙ, in the gas", "what_changes": "the number of Me ligands, n", "about": "These values are gathered from the members' own records, and the series may have further members that aren't given here. A pair of members is compared in the methods that have both. The methods disagree on it if two put it in opposite orders, each by more than any stated margin, and it's otherwise too close to tell if one is within that margin. Signs are counted likewise. A percentage is null where the mean size is within the margin. Agreement between methods doesn't show that they're right.", "quantities": [{"quantity": "the vertical ionisation energy, in eV", "methods_and_checks": ["Single points in PySCF, in a triple-zeta basis with diffuse functions (quadruple zeta for CCSD(T)), on ωB97X-D3(BJ) structures, with a shared spin–orbit shift and, unless the value is vertical, zero-point energy. A member may never have been made. The check that follows covers only the members that are marked as within it. On 24 measured vertical ionisation energies of transition metals' compounds (d⁰ and d¹⁰ halides and oxides, metallocenes and two carbonyls), ωB97M-V is off by a mean of 0.22 eV (2.3%), which passes the limit of 5% that was set beforehand, as do its trends."], "members": [{"member": "HfCp2", "note": "The singlet of HfCp2 lies too close to its triplet to be sure of its spin.", "ωB97M-V": 5.37, "PBE0-D3(BJ)": 5.5, "r²SCAN-D4": 5.61, "B2GP-PLYP-D3(BJ)": 5.45}, {"member": "HfCp2Me", "ωB97M-V": 5.59, "PBE0-D3(BJ)": 5.63, "r²SCAN-D4": 5.74, "B2GP-PLYP-D3(BJ)": 5.58}, {"member": "HfCp2Me2", "note": "In ωB97M-V, HfCp2Me2⁺ at the neutral's structure slid away from the electronic state that it started in.", "ωB97M-V": 8.58, "PBE0-D3(BJ)": 8.24, "r²SCAN-D4": 8.04, "B2GP-PLYP-D3(BJ)": 8.4}], "agreement": {"margin": 0.05, "all methods": {"on_each_member's_sign": {"agree": 3, "disagree": 0}, "on_each_pair's_order": {"agree": 3, "disagree": 0}}, "PBE0-D3(BJ) against ωB97M-V": {"on_each_member's_sign": {"agree": 3, "disagree": 0}, "on_each_pair's_order": {"agree": 3, "disagree": 0}, "mean_difference": -0.0567, "mean_absolute_difference_as_percent_of_the_mean_size": 2.6, "mean_absolute_difference_in_changes_between_members_as_percent_of_their_mean_size": 14.6}, "r²SCAN-D4 against ωB97M-V": {"on_each_member's_sign": {"agree": 3, "disagree": 0}, "on_each_pair's_order": {"agree": 3, "disagree": 0}, "mean_difference": -0.05, "mean_absolute_difference_as_percent_of_the_mean_size": 4.8, "mean_absolute_difference_in_changes_between_members_as_percent_of_their_mean_size": 24.3}, "B2GP-PLYP-D3(BJ) against ωB97M-V": {"on_each_member's_sign": {"agree": 3, "disagree": 0}, "on_each_pair's_order": {"agree": 3, "disagree": 0}, "mean_difference": -0.0367, "mean_absolute_difference_as_percent_of_the_mean_size": 1.4, "mean_absolute_difference_in_changes_between_members_as_percent_of_their_mean_size": 8.1}}}, {"quantity": "the adiabatic ionisation energy, in eV", "methods_and_checks": ["Single points in PySCF, in a triple-zeta basis with diffuse functions (quadruple zeta for CCSD(T)), on ωB97X-D3(BJ) structures, with a shared spin–orbit shift and, unless the value is vertical, zero-point energy. A member may never have been made. Each ion has the lowest form that any start reached. Other isomers weren't searched for, and may lie lower. The check that follows covers only the members that are marked as within it. On 23 measured adiabatic ionisation energies of transition metals' compounds (small oxides, carbonyls, Cp compounds and three monofluorides), ωB97M-V is off by a mean of 0.22 eV (2.9%), which passes the limit of 5% that was set beforehand, as do its trends."], "members": [{"member": "HfCp2", "note": "The singlet of HfCp2 lies too close to its triplet to be sure of its spin.", "ωB97M-V": 5.23, "PBE0-D3(BJ)": 5.31, "r²SCAN-D4": 5.39, "B2GP-PLYP-D3(BJ)": 5.29}, {"member": "HfCp2Me", "ωB97M-V": 5.55, "PBE0-D3(BJ)": 5.59, "r²SCAN-D4": 5.69, "B2GP-PLYP-D3(BJ)": 5.56}, {"member": "HfCp2Me2", "ωB97M-V": 7.84, "PBE0-D3(BJ)": 7.69, "r²SCAN-D4": 7.66, "B2GP-PLYP-D3(BJ)": 7.78}], "agreement": {"margin": 0.05, "all methods": {"on_each_member's_sign": {"agree": 3, "disagree": 0}, "on_each_pair's_order": {"agree": 3, "disagree": 0}}, "PBE0-D3(BJ) against ωB97M-V": {"on_each_member's_sign": {"agree": 3, "disagree": 0}, "on_each_pair's_order": {"agree": 3, "disagree": 0}, "mean_difference": -0.01, "mean_absolute_difference_as_percent_of_the_mean_size": 1.5, "mean_absolute_difference_in_changes_between_members_as_percent_of_their_mean_size": 8.8}, "r²SCAN-D4 against ωB97M-V": {"on_each_member's_sign": {"agree": 3, "disagree": 0}, "on_each_pair's_order": {"agree": 3, "disagree": 0}, "mean_difference": 0.04, "mean_absolute_difference_as_percent_of_the_mean_size": 2.6, "mean_absolute_difference_in_changes_between_members_as_percent_of_their_mean_size": 13.0}, "B2GP-PLYP-D3(BJ) against ωB97M-V": {"on_each_member's_sign": {"agree": 3, "disagree": 0}, "on_each_pair's_order": {"agree": 3, "disagree": 0}, "mean_difference": 0.00333, "mean_absolute_difference_as_percent_of_the_mean_size": 0.7, "mean_absolute_difference_in_changes_between_members_as_percent_of_their_mean_size": 4.6}}}, {"quantity": "the adiabatic electron affinity, in eV", "methods_and_checks": ["Single points in PySCF, in a triple-zeta basis with diffuse functions (quadruple zeta for CCSD(T)), on ωB97X-D3(BJ) structures, with a shared spin–orbit shift and, unless the value is vertical, zero-point energy. A member may never have been made. Each ion has the lowest form that any start reached. Other isomers weren't searched for, and may lie lower. The check that follows covers only the members that are marked as within it. On 36 measured adiabatic electron affinities of transition metals' compounds (mostly oxides and carbonyls, with only two halides), ωB97M-V is off by a mean of 0.20 eV (9.8%), which passes the limit of 12% that was set beforehand, as do its trends."], "members": [{"member": "HfCp2", "note": "HfCp2⁻ holds its electron so weakly that more diffuse functions might bind it markedly more. The singlet of HfCp2 lies too close to its triplet to be sure of its spin.", "ωB97M-V": 0.09, "PBE0-D3(BJ)": 0.3, "r²SCAN-D4": 0.37, "B2GP-PLYP-D3(BJ)": 0.19}, {"member": "HfCp2Me", "note": "HfCp2Me⁻ holds its electron so weakly that more diffuse functions might bind it markedly more.", "ωB97M-V": 0.09, "PBE0-D3(BJ)": 0.12, "r²SCAN-D4": 0.16, "B2GP-PLYP-D3(BJ)": 0.22}, {"member": "HfCp2Me2", "note": "In ωB97M-V the anion lies above the neutral and a free electron, so it's at best metastable. HfCp2Me2⁻ holds its electron so weakly that more diffuse functions might bind it markedly more.", "ωB97M-V": -0.14, "PBE0-D3(BJ)": -0.06, "r²SCAN-D4": 0.0, "B2GP-PLYP-D3(BJ)": -0.13}], "agreement": {"margin": 0.05, "all methods": {"on_each_member's_sign": {"agree": 2, "disagree": 0, "too_close_to_tell": 1}, "on_each_pair's_order": {"agree": 2, "disagree": 0, "too_close_to_tell": 1}}, "PBE0-D3(BJ) against ωB97M-V": {"on_each_member's_sign": {"agree": 3, "disagree": 0}, "on_each_pair's_order": {"agree": 2, "disagree": 0, "too_close_to_tell": 1}, "mean_difference": 0.107, "mean_absolute_difference_as_percent_of_the_mean_size": 100.0, "mean_absolute_difference_in_changes_between_members_as_percent_of_their_mean_size": 78.3}, "r²SCAN-D4 against ωB97M-V": {"on_each_member's_sign": {"agree": 2, "disagree": 0, "too_close_to_tell": 1}, "on_each_pair's_order": {"agree": 2, "disagree": 0, "too_close_to_tell": 1}, "mean_difference": 0.163, "mean_absolute_difference_as_percent_of_the_mean_size": 153.1, "mean_absolute_difference_in_changes_between_members_as_percent_of_their_mean_size": 91.3}, "B2GP-PLYP-D3(BJ) against ωB97M-V": {"on_each_member's_sign": {"agree": 3, "disagree": 0}, "on_each_pair's_order": {"agree": 2, "disagree": 0, "too_close_to_tell": 1}, "mean_difference": 0.08, "mean_absolute_difference_as_percent_of_the_mean_size": 75.0, "mean_absolute_difference_in_changes_between_members_as_percent_of_their_mean_size": 52.2}}}, {"quantity": "the peak of the total cross section for ionisation by electrons, in Å²", "methods_and_checks": ["The binary-encounter-Bethe (BEB) model, on PySCF's Hartree–Fock orbitals with its threshold moved to DFT's ionisation energy, or on G₀W₀'s levels from ωB97X-D3(BJ). Both have core potentials beyond Ne. On 1 measured peak cross section of a transition metal's compound, BEB on Hartree–Fock's levels is off by 0.30 Å² (2.0%), but that is too few to judge."], "members": [{"member": "HfCp2", "note": "The singlet of HfCp2 lies too close to its triplet to be sure of its spin.", "BEB on Hartree–Fock's levels": 27.5, "BEB on G₀W₀'s levels": 31.4}, {"member": "HfCp2Me", "BEB on Hartree–Fock's levels": 29.7, "BEB on G₀W₀'s levels": 33.8}, {"member": "HfCp2Me2", "BEB on Hartree–Fock's levels": 31.6, "BEB on G₀W₀'s levels": 36.4}], "agreement": {"BEB on G₀W₀'s levels against BEB on Hartree–Fock's levels": {"on_each_member's_sign": {"agree": 3, "disagree": 0}, "on_each_pair's_order": {"agree": 3, "disagree": 0}, "mean_difference": 4.27, "mean_absolute_difference_as_percent_of_the_mean_size": 14.4, "mean_absolute_difference_in_changes_between_members_as_percent_of_their_mean_size": 22.0}}}, {"quantity": "the mean static electronic polarisability, in Å³", "methods_and_checks": ["ωB97M-V without its VV10 term, in PySCF, with all electrons in x2c-TZVPPall and diffuse functions. The polarisability is the electronic part alone, from the dipole in small static fields. The check that follows covers only the members that are marked as within it. On 16 measured polarisabilities (of hydrides, halides, three metallocenes and OsO4), ωB97M-V is off by a mean of 0.31 Å³ (3.6%), which passes the limit of 6% that was set beforehand, as do its trends."], "members": [{"member": "HfCp2", "note": "The singlet of HfCp2 lies too close to its triplet to be sure of its spin.", "ωB97M-V": 23.3}, {"member": "HfCp2Me", "ωB97M-V": 23.1}, {"member": "HfCp2Me2", "ωB97M-V": 24.6}]}]}